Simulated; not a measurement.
{"formula": "TaV2Sb", "space_group": "Ama2", "property": "magnetic ordering temperature, exchange couplings and magnons", "method": {"name": "r²SCAN linear response, with a classical Monte Carlo", "program": "The DFT code and UppASD 6.0.2"}, "notes": ["The spins are turned slightly, with all the electrons free to relax, and the energy is mapped on E = −Σ J e·e over pairs of unit vectors, so a positive J favours parallel spins.", "The response is on a k-mesh of 686 points, with 92 empty bands and a smearing of 0.1 eV.", "The Curie–Weiss temperature is much rougher than an ordering temperature, and can have the wrong sign where couplings compete.", "A coupling's neighbours are the number of such pairs that an atom of its first site has, on average.", "An element's sites are numbered as they come in the structure.", "The values leave out spin–orbit coupling."], "caution": "Some of these results are doubtful; see the notes after them.", "structure": {"cell": {"a": 5.017, "b": 7.118, "c": 7.189}, "sites": [["Ta", "4b", 0.25, 0.1227, 0], ["V", "4a", 0, 0, 0.3627], ["V", "4b", 0.25, 0.3694, 0.2542], ["Sb", "4b", 0.25, 0.2354, 0.6214]], "relaxed_in": "r²SCAN", "starting_structure": "a calculated one from the Open Quantum Materials Database"}, "values": {"neel_temperature_K": 37, "mean_field_temperature_K": 88, "curie_weiss_temperature_K": -10, "model_keeps_the_order": true, "magnon_bandwidth_meV": 180, "fastest_magnon_speed_km_per_s": 65, "slowest_magnon_speed_km_per_s": 20, "mean_spins_within_spheres_μB": {"V1": 0.3}, "chief_couplings": [{"pair": "V1–V1", "distance_Å": 2.51, "neighbours": 2, "spins": "opposed", "J_meV": -8.3}, {"pair": "V1–V1", "distance_Å": 5.02, "neighbours": 2, "spins": "parallel", "J_meV": 1.6}, {"pair": "V1–V1", "distance_Å": 5.06, "neighbours": 4, "spins": "parallel", "J_meV": 0.7}, {"pair": "V1–V1", "distance_Å": 5.65, "neighbours": 8, "spins": "opposed", "J_meV": 0.5}, {"pair": "V1–V1", "distance_Å": 7.12, "neighbours": 10, "spins": "parallel", "J_meV": 0.21}, {"pair": "V1–V1", "distance_Å": 7.53, "neighbours": 2, "spins": "opposed", "J_meV": -0.6}]}, "ground_state": {"method": "r²SCAN", "program": "dft", "energy_above_hull_meV_per_atom": 35, "magnetic_order": "antiferromagnetic", "kind_of_order_is_decided_in_this_method": false}, "notes_on_the_results": {"notes": ["With all its spins parallel, the crystal lies 0.47 meV per spin above this order in r²SCAN, which is far less than in the model. So its spins don't follow the model, and none of these values can be relied on.", "In this calculation it is a metal.", "All of one atom's couplings add up to: V1 +22.7 meV. In such a sum each counts as positive where it favours this order. The model fades them out between 7 and 14 Å, and each sum is of the faded ones, though the chief couplings are given whole. In the model, parallel spins lie 13 meV per spin above this order, with the structure held.", "In the model this order is stable against every small turn, so no spiral, canting or other order lies lower.", "Moments this small change their size as they turn, which the model leaves out, so the temperatures may be wrong by a factor of two or more.", "The magnons are from linear spin-wave theory without anisotropy. The higher magnons would be broadened by the electrons' spin flips. The model holds these small moments at a fixed size, so its magnons may be far off.", "The remaining notes are on the crystal's structure and ground state.", "The magnetic order is undecided, since the lowest states are too close to rank with confidence. DFT often gives a metal weak moments that the real one lacks, so this one's may not be real."]}, "run_times": {"this_property": ["r²SCAN single point (8 atoms, 108 k-points, spin-polarised, light settings): 21 s on 4 vCPUs (AMD EPYC).", "r²SCAN single point with exchange couplings (8 atoms, 686 k-points, spin-polarised): 30 min on 16 vCPUs (AMD EPYC).", "UppASD, classical Heisenberg Monte Carlo temperature scan with the model's ground state and spin waves (2 spins and 174 couplings per cell, supercells of some thousands of spins): 59 s on 16 vCPUs (AMD EPYC).", "Together these used 8.2 vCPU-hours."]}}